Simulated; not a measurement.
{"formula": "V12CoAl3", "space_group": "Pmmm", "property": "surface energy and work function", "of": {"face": "(0 1 0)", "terminations": ["V, with V4Al2 at 1.13 Å beneath it as cut", "V, with V4CoAl at 1.15 Å beneath it as cut"]}, "method": {"name": "r²SCAN on a slab", "program": "dft", "known_error": "In our r²SCAN tests on four faces of Fe and Ni, work functions were 0.25 to 1.0 eV too low, and Fe's mean surface energy matched measurement; other magnets' are untested."}, "notes": ["The slab was started in the crystal's magnetic order, and no other was tried at the face.", "The surface stress is rough: in our test on one face of a metal, it went from 0.8 to 1.9 N/m with the mesh and the thickness.", "The moments are sizes, for each element's outermost atoms, however deep those lie. Each is within a sphere whose radius is about 0.4 of its atom's shortest bond, so a change in that bond at the face changes the value by that alone.", "The cut parts a slightly buckled plane of atoms, and a face that ends in the whole plane can have very different values.", "The cut breaks 40.0 V–V (2.41 to 3.01 Å), 22.2 V–Al (2.65 to 2.68 Å) and 4.4 V–Co (2.60 Å) bonds per nm², for the two new faces together.", "The slab's two sides differ, so its energy and stress are their means, and any pair of numbers is in the order of the terminations.", "The slab is bare and stoichiometric. A learned potential (PET-OMat) chose its cut and starting positions, from which r²SCAN relaxed it, with its middle held. A reconstruction may have been missed, and no other thickness was tried.", "The remaining notes are on the crystal's structure and ground state.", "r²SCAN puts the magnetic metals Cr, Fe and Co too low in energy beside many of their compounds, so one that has been made can seem unstable, most of all where that element is among its competing phases."], "caution": "Some of these results are doubtful; see the notes after them.", "values": {"mean_surface_energy_J_per_m2": 2.46, "work_function_eV": [4.15, 4.17], "mean_tensile_surface_stress_averaged_over_directions_N_per_m": 1.6, "outer_atoms_move_out_from_slab_middle_A": [{"V": 0.14}, {"V": -0.01}], "moment_within_spheres_of_topmost_atoms_μB": [{"V": 2.01}, {"V": 1.88}], "their_moment_within_spheres_in_the_crystal_μB": [{"V": 0.33}, {"V": 0.25}]}, "structure": {"cell": {"a": 4.72, "b": 4.719, "c": 9.535}, "sites": [["V", "2m", 0, 0.2559, 0], ["V", "2n", 0, 0.2386, 0.5], ["V", "2s", 0.5, 0, 0.1145], ["V", "2s", 0.5, 0, 0.3675], ["V", "4x", 0.257, 0.5, 0.2417], ["Co", "1f", 0.5, 0.5, 0], ["Al", "1h", 0.5, 0.5, 0.5], ["Al", "2q", 0, 0, 0.2489]], "relaxed_in": "r²SCAN", "starting_structure": "a calculated one from the Alexandria database", "slab": {"atoms": 48, "thickness_A": 14.2, "surface_cell": {"a": 4.72, "b": 9.54, "gamma": 90.0}}}, "ground_state": {"method": "r²SCAN", "program": "dft", "energy_above_hull_meV_per_atom": 79, "magnetic_order": "antiferromagnetic", "kind_of_order_is_decided_in_this_method": false}, "notes_on_the_results": {"notes": ["Those differ slightly, which adds to the error of any difference between the runs, and can by itself fail a check.", "Another cut of this face, which the learned potential puts about as low or lower, wasn't calculated to the end or failed a check.", "The remaining notes are on the crystal's structure and ground state.", "The magnetic order is undecided, since the lowest states are too close to rank with confidence. DFT often gives a metal weak moments that the real one lacks, so this one's may not be real."]}, "run_times": {"this_property": ["The learned potential PET-OMat, first guess at the structure, which DFT may not use (16 atoms): 7 s on 4 vCPUs (AMD EPYC).", "The learned potential PET-OMat, screening and relaxations of candidate slabs, 3 runs (at most 96 atoms): from 63 s (1 face) to 3.2 min (15 faces) on 16 vCPUs, summing to 5.4 min.", "r²SCAN relaxation in a fixed cell, with its SCF unconverged, 6 runs (spin-polarised, cell with vacuum): from 32 min (32 atoms, 64 k-points, 3 steps) to 4.3 h (96 atoms, 16 k-points) on 16 vCPUs, summing to 15 h.", "r²SCAN relaxation in a fixed cell, 2 runs (spin-polarised, cell with vacuum): 2.1 h (32 atoms, 64 k-points, 5 steps) and 4.2 h (48 atoms, 32 k-points, 8 steps) on 32 vCPUs (Intel Xeon).", "r²SCAN single point, 8 runs (spin-polarised): from 62 s (16 atoms, 1,008 k-points) to 25 min (64 atoms, 81 k-points, cell with vacuum) on 16 vCPUs, summing to 64 min.", "r²SCAN relaxation in a fixed cell, 2 runs (spin-polarised, cell with vacuum): 4.1 min (48 atoms, 32 k-points, 9 steps) and 12 min (64 atoms, 36 k-points, 5 steps) on 16 vCPUs (AMD EPYC).", "r²SCAN relaxation in a fixed cell, out of memory, 2 runs (96 atoms, 16 k-points, spin-polarised, cell with vacuum): 5 to 10 s each on 32 vCPUs (Intel Xeon).", "Together these used 463 vCPU-hours.", "These runs were for 6 cuts of its faces together."]}}